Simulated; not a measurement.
{"formula": "Ba3SrSi2", "space_group": "Pmc2_1", "property": "Seebeck coefficient against doping and temperature", "of": {"carriers": "electrons"}, "method": {"name": "Boltzmann equation at a constant relaxation time, on HSE06's bands with spin–orbit coupling, as our own script fitted them to its levels and r²SCAN's", "program": "The DFT code and BoltzTraP2 26.3.1", "known_error": "In our tests on 16 doped crystals with gaps under 1 eV in r²SCAN, it missed 66 measured coefficients by 20 μV/K in the median, and nine in ten by under 70. Our checks add no k-points between the lines that a note describes, so a value can occasionally be off by several times what they show, above all where many bands cross near an edge, as in a supercell."}, "notes": ["The undoped values hang on the gap, and the coefficient above all on the assumption that electrons and holes have the same relaxation time. At 300 K they hold only for a perfect crystal, since a real one's defects can outnumber so few carriers.", "Each mass is that of one parabolic band with as many electrons and the same conductivity or Seebeck coefficient. Those are of the electrons alone, and count the undoped crystal's own among them.", "The values without an axis are for grains of all orientations side by side.", "While one sign of carrier conducts, the coefficient depends on how the relaxation time changes with energy, and not on its length. The second set of values has scattering in proportion to the density of states, which in doped crystals missed measurements by more, nearly always falling short, and sometimes had the wrong sign.", "Doping only moves the Fermi level in the static crystal's bands, which is crude at 10²¹ per cm³. Phonon drag and polarons are left out, and whether the crystal can be so doped or so heated isn't calculated."], "caution": "The crystal's structure or ground state is in some doubt; see the notes after the results.", "values": {"net_doping_per_cm3": [1e+18, 1e+19, 1e+20, 1e+21], "seebeck_coefficient_microvolt_per_K": {"300 K": [-418, -226, -77, -36], "600 K": [-494, -321, -150, -72], "900 K": [-219, -356, -214, -102]}, "seebeck_coefficient_with_scattering_by_density_of_states_microvolt_per_K": {"300 K": [-370, -180, -40, 10], "600 K": [-444, -258, -82, 14], "900 K": [-305, -294, -124, 4]}, "seebeck_coefficient_by_axis_microvolt_per_K": {"a": {"300 K": [-416, -224, -72, -10], "600 K": [-478, -309, -133, -37], "900 K": [-155, -324, -184, -64]}, "b": {"300 K": [-434, -242, -89, -36], "600 K": [-515, -340, -165, -64], "900 K": [null, -374, -224, -88]}, "c": {"300 K": [-409, -217, -73, -53], "600 K": [-496, -317, -154, -101], "900 K": [-264, -374, -234, -135]}}, "conductivity_over_relaxation_time_1e18_per_ohm_m_s": {"300 K": [0.049, 0.49, 4.3, 27], "600 K": [0.046, 0.44, 4.0, 25], "900 K": [0.16, 0.41, 3.4, 23]}, "conductivity_over_relaxation_time_by_axis_1e18_per_ohm_m_s": {"a": {"300 K": [0.06, 0.59, 5.1, 20], "600 K": [0.054, 0.51, 4.4, 18], "900 K": [0.19, 0.44, 3.5, 16]}, "b": {"300 K": [0.036, 0.36, 3.8, 30], "600 K": [0.038, 0.37, 3.7, 27], "900 K": [0.15, 0.38, 3.3, 23]}, "c": {"300 K": [0.052, 0.5, 4.0, 31], "600 K": [0.045, 0.43, 3.8, 30], "900 K": [0.16, 0.41, 3.5, 29]}}, "undoped_seebeck_coefficient_microvolt_per_K": {"300 K": -156, "600 K": -136, "900 K": -155}, "undoped_seebeck_coefficient_with_scattering_by_density_of_states_microvolt_per_K": {"300 K": -503, "600 K": -346, "900 K": -285}, "undoped_seebeck_coefficient_by_axis_microvolt_per_K": {"a": {"300 K": null, "600 K": -45, "900 K": -86}, "b": {"300 K": -146, "600 K": null, "900 K": null}, "c": {"300 K": -561, "600 K": -245, "900 K": -205}}, "undoped_conductivity_over_relaxation_time_1e18_per_ohm_m_s": {"300 K": 1.1e-05, "600 K": 0.011, "900 K": 0.15}, "undoped_conductivity_over_relaxation_time_by_axis_1e18_per_ohm_m_s": {"a": {"300 K": 1.6e-05, "600 K": 0.014, "900 K": 0.18}, "b": {"300 K": 8.2e-06, "600 K": 0.0091, "900 K": 0.13}, "c": {"300 K": 9.2e-06, "600 K": 0.0096, "900 K": 0.14}}, "undoped_carriers_of_each_sign_per_cm3": {"300 K": 130000000000000.0, "600 K": 1.6e+17, "900 K": 2.8e+18}, "fermi_level_above_the_conduction_band_bottom_eV": {"300 K": [-0.06, 0.01, 0.13, 0.39], "600 K": [-0.18, -0.06, 0.1, 0.37], "900 K": [-0.24, -0.15, 0.05, 0.34]}, "conductivity_mass_in_electron_masses": {"300 K": [0.57, 0.58, 0.65, 1.0], "600 K": [0.64, 0.65, 0.71, 1.1], "900 K": [0.75, 0.76, 0.82, 1.2]}, "seebeck_mass_in_electron_masses": {"300 K": [0.56, 0.56, 0.58, 1.2], "600 K": [0.6, 0.6, 0.66, 1.2], "900 K": [0.71, 0.72, 0.78, 1.2]}, "highest_power_factor_over_relaxation_time_1e10_W_per_m_K2_s": {"300 K": 4.0, "600 K": 13, "900 K": 24}, "doping_at_that_power_factor_per_cm3": {"300 K": 7e+20, "600 K": 1e+21, "900 K": 1e+21}, "seebeck_coefficient_at_that_power_factor_microvolt_per_K": {"300 K": -44, "600 K": -73, "900 K": -104}, "with_a_coefficient_of_at_least_100_microvolt_per_K": {"highest_power_factor_over_relaxation_time_1e10_W_per_m_K2_s": {"300 K": 3.0, "600 K": 11}, "doping_at_that_power_factor_per_cm3": {"300 K": 3e+19, "600 K": 3e+20}, "seebeck_coefficient_at_that_power_factor_microvolt_per_K": {"300 K": -139, "600 K": -101}}, "gap_of_these_bands_eV": 0.6}, "structure": {"cell": {"a": 5.372, "b": 10.114, "c": 8.278}, "sites": [["Ba", "2a", 0, 0.0798, 0], ["Ba", "2a", 0, 0.3345, 0.3673], ["Ba", "2b", 0.5, 0.1685, 0.6642], ["Sr", "2b", 0.5, 0.4166, 0.0308], ["Si", "2a", 0, 0.3514, 0.7741], ["Si", "2b", 0.5, 0.1528, 0.2586]], "relaxed_in": "r²SCAN", "starting_structure": "a calculated one from the Alexandria database"}, "ground_state": {"method": "r²SCAN", "program": "dft", "energy_above_hull_meV_per_atom": 34, "magnetic_order": "none"}, "notes_on_the_results": {"notes": ["The bands are r²SCAN's, corrected by a fit to HSE06's own levels at 48 k-points. Near the edges the fit misses a point that is left out of it by about 8 meV, on average.", "The bands have a gap of 0.60 eV, against a gap of 0.42 eV in r²SCAN with spin–orbit coupling. HSE06 was made self-consistent on a thin k-mesh, which can widen a narrow gap by about 0.05 eV.", "Within 0.3 eV of their bottom, the conduction bands have minima at Γ (one valley), at a point near k = (0.42, 0, 0) (2 valleys, in one spin–orbit branch, 0.27 eV higher) and at the zone-boundary point k = (0.5, 0, 0) (one valley, in one spin–orbit branch, 0.28 eV higher). Here k is in the reciprocal axes of the conventional cell. Valleys with a barrier of under 15 meV between them count as one. Where the coupling parts the spins, a valley that is named for a point may lie beside it. Where two bands cross, the interpolation can make the crossing look like a valley.", "The sums count the calculated bands' states within 1.2 eV of the band edges, with BoltzTraP2's limit on the Fermi function's argument (fd._FD_XMAX) set to 60. For the second set, our script finds the mean squared velocity at each energy in bins of 0.005 meV, on up to eight randomly shifted k-meshes.", "BoltzTraP2 interpolated the bands from 268 k-points that symmetry leaves distinct, and misses further points near the edges by about 1 meV. The crystal's lattice planes lie up to 10.1 Å apart, so each k-point near a band edge was put on a line of 12 across the zone, at right angles to those planes. As a check, the sums were repeated with lines of half as many, and with a Fourier series that is smoother from one line to the next, each time with other random shifts. That changes the given tables of Seebeck coefficients and conductivities by 4% or less, with a coefficient's size taken as at least 86 μV/K and at most 500. Any that it changes by over 5%, or doesn't give, is null, as is an axis's coefficient wherever its conductivity is. So is any mass or power factor that rests on one, or itself changes by over 10%, or whose best doping isn't settled.", "The undoped crystal's own electrons and holes change the coefficient by 10 μV/K or more up to 10¹⁸ per cm³ at 600 K and up to 10¹⁹ at 900 K, and the second set's often at heavier doping and lower temperature too. Those values hang on the gap, and on giving electrons and holes the same relaxation time.", "The highest power factor is sought among the dopings of 10¹⁷ to 10²¹ per cm³ that give the coefficient the carriers' own sign, and leave the Fermi level within 0.5 eV of the gap. At 300 and 600 K its coefficient is under 100 μV/K in size, so the carriers' own conduction of heat would leave a poor thermoelectric.", "The remaining notes are on the crystal's structure and ground state.", "In r²SCAN, a gap as narrow as this crystal's is often half the real one, or less."]}, "run_times": {"this_property": ["r²SCAN+SOC single point with band energies, 5 runs (12 atoms, 54 k-points): from 13 s (bands at 8 k-points) to 61 s (bands at 66 k-points) on 16 vCPUs, summing to 2.7 min.", "Gaussian-process model of a hybrid's correction to the bands, 4 runs: 1 to 3 s each on 4 vCPUs (Intel Xeon), summing to 8 s.", "HSE06+SOC single point with band energies, 3 runs (12 atoms, 12 k-points, light settings): from 2.5 min to 3.1 min (both of those: bands at 12 k-points) on 16 vCPUs, summing to 8.6 min.", "r²SCAN+SOC single point with band energies, 2 runs (12 atoms, 54 k-points, bands at 91 k-points): 2.7 to 3.9 min each on 16 vCPUs (Intel Xeon).", "BoltzTraP2, band interpolation and Boltzmann transport, 3 runs (12 atoms, 36 bands): from 14 s (167 irreducible k-points) to 18 s (268 irreducible k-points) on 4 vCPUs (AMD EPYC), summing to 46 s.", "BoltzTraP2, band interpolation and search for valleys (12 atoms, 36 bands, 92 irreducible k-points): 3 s on 4 vCPUs (AMD EPYC).", "Together these used 4.8 vCPU-hours."]}}